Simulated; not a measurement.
{"formula": "Sn2TeSe", "space_group": "R3m", "property": "Bader charges", "method": {"name": "r²SCAN+rVV10, with Bader's analysis of the density", "program": "our DFT code", "known_error": "In our tests on over 100 crystals, our DFT code's and VASP's mean charges of an element differed by 0.01 e in the median, and by about 0.3 e at most, in perchlorates, where our DFT code's match a calculation with all the electrons."}, "notes": ["Sites are numbered by element in the order of the structure's list, and are given only where an element's atoms differ by 0.05 e or more.", "A Bader charge is not an oxidation state: in a salt it's usually smaller, and in an alloy it also counts how the atoms share the space.", "Our own script averages the atoms' charges, and gives any maximum of the density on a bond between two like atoms of a non-metal or metalloid to those atoms.", "Electrons between the atoms, as in an electride, count as an atom's unless the density has a maximum there.", "The values leave out spin–orbit coupling."], "caution": "The crystal's structure or ground state is in some doubt; see the notes after the results.", "structure": {"cell": {"a": 4.202, "c": 24.507}, "sites": [["Sn", "3a", 0, 0, 0], ["Sn", "3a", 0, 0, 0.1809], ["Te", "3a", 0, 0, 0.4027], ["Se", "3a", 0, 0, 0.5747]], "relaxed_in": "r²SCAN+rVV10", "starting_structure": "a calculated one from the Alexandria database"}, "values": {"mean_charges_e": {"Sn": 0.75, "Te": -0.64, "Se": -0.86}, "charges_of_unlike_sites_e": {"Sn1": 0.7, "Sn2": 0.8}, "mean_basin_volumes_Å3": {"Sn": 27.3, "Te": 39.0, "Se": 31.3}}, "ground_state": {"method": "r²SCAN+rVV10", "program": "our DFT code", "energy_above_hull_meV_per_atom": 86, "magnetic_order": "none"}, "notes_on_the_results": {"notes": ["The remaining notes are on the crystal's structure and ground state.", "Another structure of this formula, one from Alexandria in space group R-3m, lies 54 meV per atom below the crystal.", "The ground state's bands, in r²SCAN+rVV10, touch or overlap only slightly, and that functional can close a real gap."]}, "run_times": {"this_property": ["Our DFT code, r²SCAN+rVV10 single point with Bader charges (4 atoms, 2,048 k-points): 38 s on 4 vCPUs (AMD EPYC)."]}}